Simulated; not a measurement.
{"molecule": "Mg(OAc)2", "what": "The cross section and rate for the ionisation of bis(acetato)magnesium by electrons, with its polarisability, in the gas", "formula": "C4H6MgO4", "ligands": {"OAc": "acetato"}, "about": "Each species is calculated as one molecule in vacuum, in its lowest form found. Molecules are chosen to fill series, and some have never been made.", "series": ["The ions of M(OAc)2, in the gas", "The ions of MgX2, in the gas"], "method": {"structure": "The lowest form found of the neutral, a singlet, from starts that the learned potential OrbMol-v2 proposed. It was relaxed in ωB97X-D3(BJ), in PySCF.", "cross_section": "The binary-encounter-Bethe (BEB) model of Kim and Rudd (Phys. Rev. A 50, 3954), a formula with no fitted constant, on the binding and kinetic energies of Hartree–Fock orbitals from PySCF 2.15.1. Those are in def2-TZVP. The level with the largest share (98%) of the orbital that ωB97X-D3(BJ)'s ion lacks is moved to ωB97M-V's vertical ionisation energy, as is any that lies above that, and the others keep Hartree–Fock's energies, which are often too deep. The rates depend strongly on those levels, so they're rougher than the peak. It's the total over all the ions that a collision gives, but leaves out excitation followed by autoionisation. Orbitals of like energies are listed together. Atoms beyond Ne have that basis uncontracted, and SBKJC core potentials, after Huo and Kim (Chem. Phys. Lett. 319, 576). Ionisation from those cores is left out.", "on_G₀W₀'s_levels": "The same sum, on ωB97X-D3(BJ)'s orbitals in that basis, with their binding energies from PySCF's G₀W₀ (density-fitted, by analytic continuation), and with no level moved. Each estimates a band of the photoelectron spectrum, without spin–orbit coupling, though beyond about 20 eV a real band often breaks up into satellites. Levels that DFT puts deeper than 40 eV only keep DFT's energies, and are marked so. A level's make-up is Löwdin's, in the free atoms' orbitals.", "dipole_and_polarisability": "ωB97M-V without its VV10 term, in PySCF, with all electrons in x2c-TZVPPall and diffuse functions. The polarisability is the electronic part alone, from the dipole in small static fields."}, "checks_against_measurements": ["On 13 measured peak cross sections of main-group molecules (etchants, CO2 and halides of Si, Ga, Ge and Sn), BEB on Hartree–Fock's levels is off by a mean of 1.54 Å² (20.6%), and it misses the limits that were set beforehand (20% in values, 50% in their differences, and 85% of those with the right sign). Its mean signed error is -9.8%, and its largest is 3.71 Å². Its differences between related molecules are 38% off, and 10 of the 11 that are clearly not zero have the right sign. On those 13, BEB on G₀W₀'s levels is off by 22.7%, and misses the limits too. On 7 more (alcohols, oxides of nitrogen and C2H2), which are too few to judge, the two are off by 12.5% and 20.6%, or 16.1% and 19.5% with a rough value for SiMe4.", "The rates, and the cross sections away from the peak, aren't checked.", "On 240 measured photoelectron bands up to 20 eV, of 50 small closed-shell molecules with no metal (matched in order), G₀W₀ is off by a mean of 0.24 eV (1.6%) and at most 1.0 eV, which passes the limit of 3% that was set beforehand. On 58 measured first bands of closed shells, many with heavy atoms, G₀W₀ is off by a mean of 0.15 eV (1.3%) and at most 0.5 eV, which passes the limit of 3% that was set beforehand. Radicals' aren't checked.", "On 16 measured polarisabilities (of hydrides, halides, three metallocenes and OsO4), ωB97M-V is off by a mean of 0.31 Å³ (3.6%), which passes the limit of 6% that was set beforehand, as do its trends. It had no case like this one, so this counts as unchecked."], "vertical_ionisation_energy_eV": {"ωB97M-V": 11.03, "PBE0-D3(BJ)": 10.38, "r²SCAN-D4": 9.83, "B2GP-PLYP-D3(BJ)": 10.75, "CCSD(T)": 11.2}, "Hartree–Fock_orbitals_[binding_eV,kinetic_eV,electrons]": [[12.5, 60.5, 4], [13.0, 56.9, 2], [13.0, 65.4, 4, "moved to the ionisation energy"], [13.7, 51.5, 2], [15.0, 36.0, 4], [15.5, 34.3, 4], [17.4, 37.0, 4], [18.3, 54.7, 4], [18.4, 47.8, 4], [20.8, 58.9, 4], [27.6, 38.7, 4], [35.9, 76.9, 4], [39.2, 66.7, 4], [307.9, 436.0, 8], [559.2, 794.4, 8]], "BEB_cross_section_Å²": {"12 eV": 0.126, "15 eV": 0.949, "20 eV": 3.65, "30 eV": 8.67, "50 eV": 13.5, "70 eV": 15.1, "100 eV": 15.4, "200 eV": 13.0, "500 eV": 7.98, "1000 eV": 4.93}, "its_peak": {"eV": 90, "Å²": 15.4}, "BEB_rate_coefficient_for_Maxwellian_electrons_m³_per_s": {"kT = 2 eV": {"value": 1.4e-16, "with_the_methods'_highest_and_lowest_ionisation_energies": [1.4e-16, 2.3e-16]}, "kT = 3 eV": {"value": 1.6e-15, "with_the_methods'_highest_and_lowest_ionisation_energies": [1.5e-15, 2.1e-15]}, "kT = 5 eV": {"value": 1.3e-14, "with_the_methods'_highest_and_lowest_ionisation_energies": [1.3e-14, 1.5e-14]}, "kT = 10 eV": {"value": 8.4e-14, "with_the_methods'_highest_and_lowest_ionisation_energies": [8.3e-14, 9e-14]}}, "on_G₀W₀'s_levels": {"G₀W₀_levels_[binding_eV,kinetic_eV,electrons,make-up]": [[11.4, 65.2, 8, "98% O 2p"], [11.8, 59.3, 2, "73% O 2p, 20% C 2p"], [12.5, 52.4, 2, "61% O 2p, 23% C 2p"], [14.0, 37.2, 4, "43% C 2p, 29% O 2p"], [14.6, 37.0, 4, "46% C 2p, 30% H 1s"], [16.2, 37.5, 4, "50% C 2p, 36% O 2p"], [16.5, 51.6, 8, "52% O 2p, 28% C 2p"], [18.6, 57.1, 4, "36% O 2p"], [24.3, 39.4, 4, "48% C 2s, 24% H 1s"], [30.3, 78.1, 4, "68% O 2s, 28% C 2p"], [33.4, 66.8, 4, "54% O 2s, 26% C 2s"], [281.7, 435.5, 8, "99% C 1s", "DFT's"], [522.8, 793.8, 8, "100% O 1s", "DFT's"]], "BEB_cross_section_Å²": {"12 eV": 0.152, "15 eV": 1.38, "20 eV": 4.78, "30 eV": 10.3, "50 eV": 15.6, "70 eV": 17.1, "100 eV": 17.3, "200 eV": 14.4, "500 eV": 8.8, "1000 eV": 5.42}, "its_peak": {"eV": 86, "Å²": 17.4}, "BEB_rate_coefficient_for_Maxwellian_electrons_m³_per_s": {"kT = 2 eV": 2e-16, "kT = 3 eV": 2.1e-15, "kT = 5 eV": 1.7e-14, "kT = 10 eV": 1e-13}, "agreement": "Its first level, at 11.37 eV, is 3% above ωB97M-V's vertical ionisation energy. Its peak is 13% above that on Hartree–Fock's levels, and its rate at kT = 3 eV is 33% above theirs."}, "in_ωB97M-V": {"dipole_moment_D": 0.05, "mean_polarisability_Å³": 11.1}, "atoms_in_ωB97X-D3(BJ)_Å": "Mg 0.000 0.000 0.000; O -0.354 -0.481 1.912; C -0.834 -1.581 1.481; C -1.399 -2.586 2.446; O -0.851 -1.802 0.226; H -1.479 -3.574 1.977; H -0.780 -2.626 3.352; H -2.404 -2.248 2.741; O -0.400 1.602 -1.138; C 0.827 1.583 -1.484; C 1.365 2.586 -2.465; O 1.593 0.682 -1.006; H 1.440 2.096 -3.448; H 0.694 3.450 -2.546; H 2.376 2.896 -2.169", "run_times": ["ωB97X-D3(BJ) relaxations of a neutral species, with its vibrations, and its single points in four functionals and with spin–orbit coupling, and its ions at that structure, its Hartree–Fock orbitals and its dipole in small fields, in PySCF (15 atoms): 689 s on 8 vCPUs (AMD EPYC).", "ωB97X-D3(BJ) single points of a neutral and its cation, with the neutral's Hartree–Fock orbitals and G0W0 levels, in PySCF (15 atoms): 120 s on 8 vCPUs (AMD EPYC)."]}